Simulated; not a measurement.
{"formula": "Ca3Rh(CN)3", "space_group": "P6_3/m", "property": "band gap under pressure", "method": {"name": "r²SCAN, from cells of slightly less and more volume with the shape and atoms relaxed, at 0 K", "program": "dft", "known_error": "In our tests of r²SCAN on nine mostly stiff crystals without moments, the gap's dE/d ln V was on average 1.0 eV from the measured one and its dE/dP 7 meV per GPa, though a soft crystal's error per GPa can be many times that."}, "caution": "Some of these results are doubtful; see the notes after them.", "structure": {"cell": {"a": 8.543, "c": 5.084}, "sites": [["Ca", "6h", 0.357, 0.0585, 0.25], ["Rh", "2c", "1/3", "2/3", 0.25], ["C", "6h", 0.1313, 0.7, 0.25], ["N", "6h", 0.0157, 0.7452, 0.25]], "relaxed_in": "r²SCAN", "starting_structure": "a guess, made by putting other elements into a known structure and scaling its cell"}, "values": {"gap_slope_with_pressure_meV_per_GPa": -7.9, "gap_slope_with_log_volume_eV": 0.56, "least_direct_gap_slope_with_log_volume_eV": 0.59, "hydrostatic_bulk_modulus_GPa": 70.4}, "ground_state": {"method": "r²SCAN", "program": "dft", "energy_above_hull_meV_per_atom": 40, "band_gap_eV": 0.84, "magnetic_order": "none"}, "notes_on_the_results": {"notes": ["With 2% less and more volume (steps of 0.02 in ln V), and the shape and atoms relaxed, the pressure changes by +1.47 and −1.35 GPa, which is a bulk modulus of 70.4 GPa. Each 1% of volume changes a by 0.31% and c by 0.38%.", "The r²SCAN gap changes by −9 meV when squeezed and by +13 meV when stretched, so dE/d ln V is 0.56 eV and dE/dP is −7.9 meV per GPa.", "The least direct gap changes by −11 meV when squeezed and by +13 meV when stretched, so its dE/d ln V is 0.59 eV and its dE/dP is −8.4 meV per GPa.", "A slope of under 1 eV in the volume is within the method's error, so even its sign is unsure.", "The remaining notes are on the crystal's structure and ground state.", "At its size, the gap in r²SCAN is typically 20 to 40% too narrow, by our tests, and can be under half the real one."]}, "run_times": {"this_property": ["r²SCAN relaxation in a fixed cell, 5 runs (20 atoms, 200 k-points): from 11 s (2 steps) to 21 s (6 steps) on 16 vCPUs (AMD EPYC), summing to 76 s.", "r²SCAN single point with band energies, 3 runs (20 atoms, 96 k-points, bands at 30 k-points): 5 to 9 s each on 16 vCPUs (AMD EPYC), summing to 21 s.", "Together these used 26 vCPU-minutes."]}}